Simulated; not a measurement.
{"title": "HF breaking the Si–N back bond of (*N)₃Si(NH₂), on amorphous Si₃N₄ with 4.3 NH₂ and 4.3 NH per nm², at site 1", "sort": "cleavage of a back bond", "process": "chemical etching, by neutral molecules or atoms in a vacuum, with no ions, light or solvent", "equation": "(*N)₃Si(NH₂) + HF(g) → (*N)₂SiF(NH₂) + *NH", "notation": "A star marks an atom that is bound to the rest of the solid, a dot a dangling bond, and (g) one molecule or atom in the gas.", "surface": "amorphous Si₃N₄ with 4.3 NH₂ and 4.3 NH per nm². The values are those of this slab's site 1 alone, and a glass's other sites can differ widely, even with the same formula.", "molecules": ["HF, hydrogen fluoride"], "series": [{"series": "A molecule breaks one of a surface atom's bonds (the proton's relay: none; the surface: amorphous Si₃N₄ with 4.3 NH₂ and 4.3 NH per nm²; the site: 1; the bond: to *N (a back bond); the atom's end groups: (NH₂); the atom's bonds to the solid: 3)", "what_changes": "the etchant", "here": "HF"}, {"series": "A molecule breaks one of a surface atom's bonds (the etchant: HF; the surface: amorphous Si₃N₄ with 4.3 NH₂ and 4.3 NH per nm²; the site: 1; the bond: to *N (a back bond); the atom's end groups: (NH₂); the atom's bonds to the solid: 3)", "what_changes": "the proton's relay", "here": "none"}, {"series": "A molecule breaks one of a surface atom's bonds (the etchant: HF; the proton's relay: none; the surface: amorphous Si₃N₄ with 4.3 NH₂ and 4.3 NH per nm²; the site: 1; the bond: to *N (a back bond); the atom's bonds to the solid: 3)", "what_changes": "the atom's end groups", "here": "(NH₂)"}, {"series": "A molecule breaks one of a surface atom's bonds (the etchant: HF; the proton's relay: none; the atom's end groups: (NH₂); the atom's bonds to the solid: 3; the kind of bond: one to the solid)", "what_changes": "the surface and its site, and where an atom has unlike bonds the one that breaks", "here": "amorphous Si₃N₄ with 4.3 NH₂ and 4.3 NH per nm²; site 1; (*N)₃Si(NH₂); bond to *N (a back bond)"}], "method": {"slab": "The slab was cut from a glass that learned NEP potentials quenched from the melt, and that r²SCAN+rVV10 relaxed to zero stress. Its lower part is held, and the cut bonds there are capped with H. The learned PET-MAD-S 1.6 annealed both the glass and the slab's top, and r²SCAN+rVV10 then chose among several forms. For this record DFT relaxed all but the 39 held atoms of the slab's 105 (Si₃₁N₄₆H₂₈), in a periodic cell of 10.73 by 10.87 Å at 87° (1.16 nm²) that is 25 Å high. The cell's sides and the held atoms' places were set beforehand, with our DFT code, another plane-wave PAW code.", "dft": "Plane-wave PAW DFT in VASP 6.6.1, with a cutoff of 500 eV, the Γ point alone, Gaussian smearing of 0.01 eV and a dipole correction. Each gas is one molecule in a box, at the same cutoff. The PAW datasets are VASP's F_GW_new, H_GW, N_GW_new and Si, whose projectors are applied in real space on slabs. Structures were converged on r²SCAN+rVV10's own forces, to 0.03 eV/Å unless a doubt says otherwise, by our optimiser, in which a learned potential only chooses the next point. Each energy is then a single point from a fresh start, with its total moment held at a whole number. Where a closed shell on a slab had orbitals that polarise easily, or a narrow gap, a start with opposed moments was tried too, and a triplet if that won, if the gap was narrow or, in r²SCAN+rVV10, if one atom had filled and empty levels close together. A molecule with a small gap was tried at other total moments. Other methods began from r²SCAN+rVV10's moments, and on a slab kept an open shell's total. The lowest state is given, and that search can miss a lower one. The values in HSE06-D3(BJ), rev-vdW-DF2 and RPBE are such single points on r²SCAN+rVV10's structures, and not those methods' own minima or saddles. RPBE has no dispersion term, so can put a state that dispersion binds, as it does a large adsorbed molecule, far too high. Short launches in RPBE start each run, seed its spins, and print the charges of r²SCAN+rVV10's orbitals, which they then hold still. Their energies and forces, of which VASP can warn, aren't used. HSE06's exact exchange is on VASP's coarser grid (PRECFOCK = Fast), which by an estimate puts about 1% of such cases off by 0.02 to 0.05 eV, or over 10% of a small value.", "search": "Paths were searched with the potential PET-MAD (PET-MAD-S 1.6, learned from r²SCAN without spin), with D3(BJ) added. From 3 choices of reacting atoms it relaxed 180 poses with the bonds half made, tried to climb from 9 of them to saddles, and drove the bonds from 16 other starts, and found 21 paths, repeats included. 5 of the lowest paths were then tried in DFT. The record gives one that runs downhill from the gas if there is one, and otherwise the lowest, preferring those without side reactions. Each saddle has a negative curvature in DFT, and was followed down on both sides. A lower path, or another reaction altogether, may exist. Any barrier between the gas and the path's start wasn't searched for in DFT. Beside those counts, a second search from 26 new starts, with another learned potential, offered DFT two further paths. The lowest product was also sought by a second search, from new starts. Adsorbed forms were then sought again, by 230 relaxations on PET-MAD, this time also keeping those in which a proton passes to a base. Some began on the nearby NH₂ groups, which was only tried for hydrogen halides. DFT relaxed 3 of the new forms, which gave the adsorbed complex.", "zero_point_terms": "They are harmonic, from the vibrations of 11 atoms at and around the reacting bonds, with all the others held. DFT's are from central differences of 0.03 Å, which soften the turning of an X–H, so that a free H₂'s or HF's reads up to about 200i cm⁻¹. "}, "known_errors": ["Where 17 saddles from the same search were set against experiments, mostly for small molecules on silicon and metals, r²SCAN+rVV10's energy from the gas was off by 0.38 eV on average (70% of their mean size), and too low in 16. Against seven measured activation energies of eliminations from silanes, halodisilanes and germanes in the gas, r²SCAN+rVV10 with zero-point terms was off by 0.18 eV on average (8%), and missed our mark on the changes between like reactions (0.28 eV off, or about 100% of their mean size). On those molecules ωB97M-V (7%) and CCSD(T) (5%) met our marks. The highest step of one atom's removal didn't predict the measured activation energies of eight whole etches of Si and SiO₂, and missed our mark. Three of those, all by halogens or their atoms, had a stage for which no path to a stable product was found, and the other five were off by 0.8 eV on average (about 80%). These checks, and any counts of repeated searches, are from calculations in our DFT code, another code. The quickest 26 of 28 steps that were searched afresh in both codes had the same sort of outcome, though in one a search found only a part of the path. Their r²SCAN+rVV10 barriers and other energies differed by a mean 0.018 eV (under 2%), and by at most 0.05 eV but for two reaction energies (0.13 and 0.28 eV), whose searches probably found different products. The other 2 weren't compared.", "In a random 44 steps with a whole barrier, a harder search from another seed moved that by a mean 0.04 eV (3%), and lowered no highest saddle by over 0.05 eV, but in two it found only a barrier 0.3 or 0.5 eV (5 or 48%) higher. Of eight with a partial or stray path, it lowered one by 1.05 eV (75% of those barriers' mean). Of 11 with no barrier, it gave a saddle in one. ", "Energies are electronic ones, extrapolated to no smearing, with no zero-point, thermal or entropy terms and no spin–orbit coupling. They hold for this slab and coverage, and the slab's size wasn't varied for this case.", "A lower adsorbed form may still lie nearby. "], "doubts": ["This is one patch of 1.2 nm² of one glass, whose sites differ from each other and from other patches'. Its top has tetrahedra that share an edge, which may be unusually reactive.", "Some of these results are doubtful; see the notes after them."], "reacting_bonds": {"mechanism_searched": "The reacting Si atom gains F, and the N atom from which it parts gains H.", "site_and_mechanism": "directly", "bonds_to_form": ["Si71–F106", "N58–H107"], "bonds_to_break": ["F106–H107", "Si71–N58"]}, "outcome": "Two saddles were found on the path. ", "values": [{"quantity": "barrier", "definition": "The energy of saddle 2 less that of the adsorbed complex. It's the path's largest rise from a minimum to a later saddle. The path itself starts 0.60 eV above the latter, and no barrier between those two was calculated.", "eV": {"r²SCAN+rVV10": 0.9, "HSE06-D3(BJ)": 1.02, "rev-vdW-DF2": 0.86, "RPBE": 1.05}, "agreement": "The slab's 3 methods with dispersion span 0.16 eV, or 18% of r²SCAN+rVV10's value.", "zero_point_term_to_add_eV": {"r²SCAN+rVV10": 0.02}}, {"quantity": "saddle's energy from the gas", "definition": "The energy of saddle 2 less that of the reactants apart. It's negative where the saddle lies below the gas's level.", "eV": {"r²SCAN+rVV10": -0.12, "HSE06-D3(BJ)": 0.08, "rev-vdW-DF2": -0.11, "RPBE": 0.41}, "agreement": "The slab's 3 methods with dispersion disagree on the sign, and span 0.20 eV, or 167% of r²SCAN+rVV10's value. RPBE, without dispersion, has the opposite sign to r²SCAN+rVV10.", "zero_point_term_to_add_eV": {"r²SCAN+rVV10": 0.09}}, {"quantity": "reverse barrier", "definition": "The energy of saddle 2 less that of the path's end. It's the largest such rise on the way back from the path's end.", "eV": {"r²SCAN+rVV10": 1.7, "HSE06-D3(BJ)": 1.72, "rev-vdW-DF2": 1.49, "RPBE": 1.77}, "agreement": "The slab's 3 methods with dispersion span 0.23 eV, or 14% of r²SCAN+rVV10's value.", "zero_point_term_to_add_eV": {"r²SCAN+rVV10": -0.05}}, {"quantity": "adsorption energy", "definition": "The energy of the adsorbed complex less that of the reactants apart. It's negative where the gas binds, before it reacts. Only places near the reacting sites were searched.", "eV": {"r²SCAN+rVV10": -1.01, "HSE06-D3(BJ)": -0.94, "rev-vdW-DF2": -0.97, "RPBE": -0.64}, "agreement": "The slab's 3 methods with dispersion agree on the sign, and span 0.07 eV, or 7% of r²SCAN+rVV10's value. RPBE, without dispersion, has the same sign as r²SCAN+rVV10.", "zero_point_term_to_add_eV": {"r²SCAN+rVV10": 0.06}}, {"quantity": "reaction energy", "definition": "The energy of the path's end less that of the reactants apart. It's negative where the step releases energy. The product is the minimum in which this path ends, and may not be the lowest.", "eV": {"r²SCAN+rVV10": -1.81, "HSE06-D3(BJ)": -1.64, "rev-vdW-DF2": -1.6, "RPBE": -1.36}, "agreement": "The slab's 3 methods with dispersion agree on the sign, and span 0.21 eV, or 12% of r²SCAN+rVV10's value. RPBE, without dispersion, has the same sign as r²SCAN+rVV10.", "zero_point_term_to_add_eV": {"r²SCAN+rVV10": 0.13}}, {"quantity": "reaction energy to the lowest product found", "definition": "The same equation's energy, to the lowest product of a separate search over sites and conformers, which a learned potential proposed and DFT relaxed. No path to that product was calculated. This case's series take this value. Its route or site: directly. In it N58 is bonded to H107, Si61 and Si41; Si71 is bonded to F106, N103, N70 and N66; F106 is bonded to Si71; H107 is bonded to N58.", "eV": {"r²SCAN+rVV10": -2.14, "HSE06-D3(BJ)": -1.98, "rev-vdW-DF2": -1.9, "RPBE": -1.66}, "agreement": "The slab's 3 methods with dispersion agree on the sign, and span 0.24 eV, or 11% of r²SCAN+rVV10's value. RPBE, without dispersion, has the same sign as r²SCAN+rVV10."}], "rate_constants": {"about": "log₁₀ of rates in s⁻¹ over one saddle at one site, by harmonic transition-state theory. Each takes its method's energies, and r²SCAN+rVV10's quantum vibrations of the atoms that the zero-point terms cover, with those under 50 cm⁻¹ raised to that. The spread is that of the methods with dispersion. It isn't the whole error, since tunnelling, other paths, anharmonic motion and the other atoms' entropy are left out. None is given where a barrier is too low for the theory, or from a molecule that the method binds by under 3kT. They haven't been checked against measurements, and aren't rates of growth or etching.", "tables": [{"of": "From the gas over saddle 2. It's for a free site and an ideal gas at 1 Torr, and holds while adsorbed molecules mostly desorb again. None is given where they would mostly fill the site.", "rates": [{"celsius": 250, "log10_per_second": {"r²SCAN+rVV10": 2.5, "HSE06-D3(BJ)": 0.7, "rev-vdW-DF2": 2.5, "RPBE": -2.6}, "spread_in_decades": 1.8}, {"celsius": 600, "log10_per_second": {"r²SCAN+rVV10": 2.3, "HSE06-D3(BJ)": 1.2, "rev-vdW-DF2": 2.3, "RPBE": -0.8}, "spread_in_decades": 1.1}]}, {"of": "From the adsorbed complex over saddle 2. The molecule can desorb instead, so this doesn't rank gases by how readily they react.", "rates": [{"celsius": 25, "log10_per_second": {"r²SCAN+rVV10": -3.5, "HSE06-D3(BJ)": -5.6, "rev-vdW-DF2": -2.9, "RPBE": -6.2}, "spread_in_decades": 2.7}, {"celsius": 250, "log10_per_second": {"r²SCAN+rVV10": 3.1, "HSE06-D3(BJ)": 1.9, "rev-vdW-DF2": 3.4, "RPBE": 1.6}, "spread_in_decades": 1.5}, {"celsius": 600, "log10_per_second": {"r²SCAN+rVV10": 6.6, "HSE06-D3(BJ)": 5.9, "rev-vdW-DF2": 6.8, "RPBE": 5.7}, "spread_in_decades": 0.9}]}, {"of": "Backwards from the path's end over saddle 2.", "rates": [{"celsius": 25, "log10_per_second": {"r²SCAN+rVV10": -15.6, "HSE06-D3(BJ)": -16.1, "rev-vdW-DF2": -12.1, "RPBE": -16.9}, "spread_in_decades": 4.0}, {"celsius": 250, "log10_per_second": {"r²SCAN+rVV10": -3.7, "HSE06-D3(BJ)": -3.9, "rev-vdW-DF2": -1.7, "RPBE": -4.4}, "spread_in_decades": 2.2}, {"celsius": 600, "log10_per_second": {"r²SCAN+rVV10": 2.7, "HSE06-D3(BJ)": 2.5, "rev-vdW-DF2": 3.9, "RPBE": 2.2}, "spread_in_decades": 1.4}]}]}, "states": {"about": "All of these are r²SCAN+rVV10's, unless a key names another method. An atom's number is its place in the cell, and a bonded neighbour is any atom within about 1.3 times the sum of the covalent radii, which at a saddle can be a mere contact. Energies count from the surface before the step, with any arriving gas far away. An imaginary wavenumber is from DFT's curvature along a direction that the optimiser's model gave, so its size is roughly a lower limit. Stiff vibrations are the harmonic ones above 1300 cm⁻¹, of the atoms around the reacting bonds alone. A slab's gap and edges are those of the whole thin slab at its k-points, surface states and underside included, so they aren't the material's own. Where a molecule has no bound empty level, its LUMO is a state of its box. The dipole is the whole cell's, and is positive where its positive end is on top. Bader's charges are from VASP's smooth valence density, in basins that critic2 found, and in tests lay up to 0.23 e from those of our DFT code (about 6% of Si's, and 10% of H's). ", "in_order": [{"state": "the surface before the step", "is": "a minimum", "lengths_Å": {"Si71–N58": 1.79}, "stiff_vibrations_per_cm": [1571, 3479, 3559], "bonded_neighbours_Å": {"N58": "Si41 1.75, Si61 1.76, Si71 1.79", "Si71": "N66 1.73, N103 1.73, N70 1.79, N58 1.79"}, "bader_charges_e": {"N58": -2.3, "Si71": 3.06}, "gap_eV": {"r²SCAN+rVV10": 3.74, "HSE06-D3(BJ)": 4.34}, "band_edges_from_the_vacuum_eV": {"r²SCAN+rVV10": {"highest_filled": -4.52, "lowest_empty": -0.78}, "HSE06-D3(BJ)": {"highest_filled": -5.17, "lowest_empty": -0.83}}, "dipole_e_Å": 0.48}, {"state": "the arriving gas", "is": "a molecule of HF", "lengths_Å": {"F106–H107": 0.92}, "stiff_vibrations_per_cm": [4055], "bonded_neighbours_Å": {"F106": "H107 0.92", "H107": "F106 0.92"}, "bader_charges_e": {"F106": -0.77, "H107": 0.77}, "homo_lumo_gap_eV": {"r²SCAN+rVV10": 9.72, "HSE06-D3(BJ)": 10.73}}, {"state": "the adsorbed complex", "is": "a minimum off the path, the lowest that was found with the gas whole, which may lie at another site", "energy_eV": -1.01, "lengths_Å": {"F106–H107": 1.01, "H107–N97": 1.53, "H107–Si63": 2.65}, "stiff_vibrations_per_cm": [1571, 2344, 3475, 3556], "bonded_neighbours_Å": {"Si63": "N66 1.74, N53 1.74, N45 1.75, N97 1.77", "N97": "H98 1.02, H99 1.02, Si63 1.77", "F106": "H107 1.01", "H107": "F106 1.01"}, "bader_charges_e": {"Si63": 3.08, "N97": -1.58, "F106": -0.83, "H107": 0.72, "sum over the atoms from the gas": -0.12}, "gap_eV": {"r²SCAN+rVV10": 3.86, "HSE06-D3(BJ)": 4.54}, "dipole_e_Å": 0.29}, {"state": "the path's start", "is": "a minimum", "energy_eV": -0.41, "lengths_Å": {"Si71–F106": 3.16, "N58–H107": 1.77, "F106–H107": 0.98, "Si71–N58": 1.83}}, {"state": "saddle 1", "is": "a saddle", "energy_eV": -0.34, "lengths_Å": {"Si71–F106": 3.03, "N58–H107": 1.24, "F106–H107": 1.23, "Si71–N58": 1.89}, "angles_deg": {"H107–F106–Si71": 44, "N58–Si71–F106": 54, "F106–H107–N58": 169, "Si71–N58–H107": 92}, "imaginary_wavenumber_per_cm": 395, "stiff_vibrations_per_cm": [1404, 1476, 1555, 3445, 3551], "bonded_neighbours_Å": {"N58": "H107 1.24, Si41 1.83, Si61 1.84, Si71 1.89", "Si71": "N66 1.71, N103 1.72, N70 1.77, N58 1.89", "F106": "H107 1.23", "H107": "F106 1.23, N58 1.24"}, "bader_charges_e": {"N58": -2.17, "Si71": 3.05, "F106": -0.8, "H107": 0.59, "sum over the atoms from the gas": -0.21}, "gap_eV": {"r²SCAN+rVV10": 3.89, "HSE06-D3(BJ)": 4.66}, "dipole_e_Å": 0.18}, {"state": "intermediate 1", "is": "a minimum", "energy_eV": -0.36, "lengths_Å": {"Si71–F106": 3.15, "N58–H107": 1.1, "F106–H107": 1.5, "Si71–N58": 1.92}}, {"state": "saddle 2", "is": "a saddle", "energy_eV": -0.12, "lengths_Å": {"Si71–F106": 2.45, "N58–H107": 1.09, "F106–H107": 1.48, "Si71–N58": 1.95}, "angles_deg": {"H107–F106–Si71": 62, "N58–Si71–F106": 66, "F106–H107–N58": 144, "Si71–N58–H107": 88}, "stiff_vibrations_per_cm": [1329, 1515, 2465, 3491, 3596], "bonded_neighbours_Å": {"N58": "H107 1.09, Si41 1.82, Si61 1.83, Si71 1.95", "Si71": "N103 1.72, N66 1.74, N70 1.78, N58 1.95", "F106": "none", "H107": "N58 1.09"}, "bader_charges_e": {"N58": -2.12, "Si71": 3.04, "F106": -0.82, "H107": 0.56, "sum over the atoms from the gas": -0.27}, "gap_eV": {"r²SCAN+rVV10": 3.92, "HSE06-D3(BJ)": 4.71}, "dipole_e_Å": 0.1}, {"state": "the path's end", "is": "a minimum", "energy_eV": -1.81, "lengths_Å": {"Si71–F106": 1.62, "N58–H107": 1.01, "F106–H107": 2.11, "Si71–N58": 3.32}, "stiff_vibrations_per_cm": [1558, 3500, 3546, 3596], "bonded_neighbours_Å": {"N58": "H107 1.01, Si61 1.70, Si41 1.70", "Si71": "F106 1.62, N103 1.72, N70 1.73, N66 1.73", "F106": "Si71 1.62", "H107": "N58 1.01"}, "bader_charges_e": {"N58": -2.0, "Si71": 3.14, "F106": -0.88, "H107": 0.46, "sum over the atoms from the gas": -0.41}, "gap_eV": {"r²SCAN+rVV10": 3.73, "HSE06-D3(BJ)": 4.3}, "dipole_e_Å": 0.53}]}, "structures": {"about": "Positions in Å of the reacting groups and the atoms that hold them, with the vacuum along +z. The minima and saddles are r²SCAN+rVV10's. The slab is periodic in its plane, so two bonded atoms may be printed a cell apart.", "the path's start": "Si41 10.52 0.25 10.92; N58 10.44 1.32 12.36; Si61 9.42 2.80 12.29; N66 12.95 2.70 12.55; N70 13.05 -0.04 13.33; Si71 12.03 1.42 13.26; N103 11.64 1.99 14.84; F106 9.47 0.19 14.64; H107 9.67 0.53 13.75", "saddle 1": "Si41 10.52 0.24 10.90; N58 10.42 1.32 12.38; Si61 9.40 2.84 12.29; N66 12.95 2.69 12.54; N70 13.07 -0.04 13.34; Si71 12.08 1.42 13.28; N103 11.61 1.94 14.86; F106 9.52 0.21 14.38; H107 9.89 0.71 13.31", "saddle 2": "Si41 10.54 0.23 10.88; N58 10.42 1.35 12.31; Si61 9.38 2.85 12.28; N66 12.93 2.67 12.54; N70 13.07 -0.06 13.37; Si71 12.06 1.41 13.37; N103 11.77 2.16 14.88; F106 10.23 0.19 14.44; H107 9.98 0.76 13.11", "the path's end": "Si41 10.50 0.28 10.88; N58 10.17 1.40 12.13; Si61 9.34 2.88 12.23; N66 13.02 2.65 12.65; N70 13.36 -0.13 13.47; Si71 12.96 1.49 13.92; N103 14.06 2.02 15.14; F106 11.49 1.45 14.60; H107 10.18 0.94 13.03"}, "notes_on_the_results": {"doubts": ["The path's start lies 0.60 eV above the adsorbed complex. No path up to it was converged, so a higher saddle may lie there."]}, "run_times": ["search for the lowest product with the learned potential PET-MAD and D3(BJ) (107 atoms): 489 s on 16 vCPUs (AMD EPYC).", "search for the step's paths with the learned potential PET-MAD and D3(BJ) (107 atoms): 3,472 s on 16 vCPUs (AMD EPYC).", "starts for a second search with the learned potential PET-MAD and D3(BJ) (107 atoms): 314 s on 8 vCPUs (AMD EPYC).", "searches for saddles and their ends with a learned potential, and not DFT (107 atoms): 62 s on one shared H100.", "single points on a second search's paths with the learned potential PET-MAD and D3(BJ) (107 atoms): 223 s on 4 vCPUs (AMD EPYC).", "r²SCAN+rVV10 relaxation in VASP, with the learned potential PET-MAD choosing the steps, 15 runs (105 to 107 atoms): 186 to 845 s each on 32 vCPUs (AMD EPYC, Intel Xeon).", "r²SCAN+rVV10 single point in VASP, after a rough start in RPBE, 17 runs (105 to 107 atoms): 155 to 243 s each on 32 vCPUs (AMD EPYC, Intel Xeon).", "r²SCAN+rVV10 relaxation of a molecule in VASP, with the learned potential PET-MAD choosing the steps (2 atoms): 112 s on 8 vCPUs (AMD EPYC).", "r²SCAN+rVV10 single point of a molecule in VASP, after a rough start in RPBE (2 atoms): 94 s on 8 vCPUs (AMD EPYC).", "r²SCAN+rVV10 search for saddles and their ends in VASP, with the learned potential PET-MAD choosing the steps (107 atoms): 3,207 s on 32 vCPUs (AMD EPYC).", "first guesses at the step's saddles with the learned potential PET-MAD and D3(BJ) (107 atoms): 628 s on 16 vCPUs (AMD EPYC).", "relaxations with a learned potential, and not DFT (107 atoms): 73 s on one shared H100.", "checks of the proposed structures with the learned potential PET-MAD and D3(BJ) (107 atoms): 32 s on 8 vCPUs (AMD EPYC).", "rev-vdW-DF2 single point in VASP, after a rough start in RPBE, 7 runs (105 to 107 atoms): 98 to 186 s each on 16 vCPUs (AMD EPYC, Intel Xeon).", "RPBE single point in VASP, after a rough start in RPBE, 7 runs (105 to 107 atoms): 104 to 191 s each on 16 vCPUs (AMD EPYC, Intel Xeon).", "HSE06-D3(BJ) single point in VASP, after a rough start in RPBE, 7 runs (105 to 107 atoms): 149 to 330 s each on 32 vCPUs (AMD EPYC).", "rev-vdW-DF2 single point of a molecule in VASP, after a rough start in RPBE (2 atoms): 34 s on 8 vCPUs (AMD EPYC).", "RPBE single point of a molecule in VASP, after a rough start in RPBE (2 atoms): 20 s on 8 vCPUs (AMD EPYC).", "HSE06-D3(BJ) single point of a molecule in VASP, after a rough start in RPBE (2 atoms): 30 s on 8 vCPUs (AMD EPYC).", "r²SCAN+rVV10 force constants by finite differences in VASP, 6 runs (105 to 107 atoms): 2,772 to 4,460 s each on 32 vCPUs (AMD EPYC, Intel Xeon).", "r²SCAN+rVV10 force constants by finite differences in VASP (2 atoms): 263 s on 8 vCPUs (AMD EPYC).", "search for adsorbed complexes with the learned potential PET-MAD and D3(BJ), 2 runs (107 atoms): 613 to 1,028 s each on 16 vCPUs (AMD EPYC)."]}